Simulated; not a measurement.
{"formula": "KSrCoBr5", "space_group": "C2/c", "property": "magnetic ground state among collinear orders", "method": {"name": "r²SCAN+U+rVV10 (U = 2.3 eV on Co)", "program": "dft", "known_error": "On oxides and halides with a U in our tests, it told rightly whether a magnet has a net moment or is an antiferromagnet in 158 of 184, missed measured ordered moments by 0.3 μB on average, and gave an order to 10 of 11 that really have none. Its competing phases and elements may have used any of our builds. Put on one zero, their energies agreed within 0.13 meV per atom in nine of ten, but about one magnetic run in fifty ended in another state."}, "notes": ["The moments are spins alone, and a site's is that within a sphere whose radius is about 0.4 of its atom's shortest bond.", "A label such as Br2 counts that element's sites, in the structure's order.", "In our tests on five chlorides and bromides, the gap in r²SCAN with a U was up to 1.5 eV too narrow."], "caution": "Some of these results are doubtful; see the notes after them.", "structure": {"cell": {"a": 9.408, "b": 12.619, "c": 10.285, "beta": 112.63}, "sites": [["K", "4e", 0, 0.3595, 0.25], ["Sr", "4a", 0, 0, 0], ["Co", "4e", 0, 0.6822, 0.25], ["Br", "4e", 0, 0.1086, 0.25], ["Br", "8f", 0.1364, 0.2103, 0.6414], ["Br", "8f", 0.1656, 0.4293, 0.9419]], "relaxed_in": "r²SCAN+U+rVV10 (U = 2.3 eV on Co)", "starting_structure": "a calculated one from the Alexandria database"}, "values": {"magnetic_order": "antiferromagnetic", "kind_of_order_is_decided_in_this_method": false, "net_moment_μB_per_formula_unit": 0.0, "site_moments_μB": {"Co": [2.62, -2.62], "Br2": [0.04, -0.04], "Br3": [0.04, -0.04]}, "list_of_orders": [{"order": "the ground state's order (spins opposed in none of the Co–Co pairs at 5.73 Å and all at 6.90 Å)", "energy_meV_per_magnetic_atom": -0.4}, {"order": "spins opposed in all of the Co–Co pairs at 5.73 Å and none at 6.90 Å", "energy_meV_per_magnetic_atom": -0.4}, {"order": "spins opposed in half of the Co–Co pairs at 5.73 Å and half at 6.90 Å", "energy_meV_per_magnetic_atom": -0.4}, {"order": "spins opposed in half of the Co–Co pairs at 5.73 Å and none at 6.90 Å", "energy_meV_per_magnetic_atom": -0.3}, {"order": "parallel spins", "energy_meV_per_magnetic_atom": 0}]}, "ground_state": {"method": "r²SCAN+U+rVV10", "program": "dft", "energy_above_hull_meV_per_atom": 66}, "notes_on_the_results": {"notes": ["By their coarse meshes of k-points, the list's energies can be several meV off.", "The lowest orders that were compared lie within 1 meV per magnetic atom of each other, so in this method the crystal would order only below about 10 K, if at all, unless other pairs of spins couple more strongly.", "The magnetic order is undecided, since the lowest states are too close to rank with confidence. One of them has a net moment of 3.0 μB per formula unit, and the values are for another. Spins are parallel out to 5.73 Å, and opposed in all of the Co–Co pairs at 6.90 Å and in all at 7.87 Å. The spins form alternating (1 0 −1) layers, 4.1 Å apart.", "This is the lowest state found from ten collinear starts. The list's distances and energies, per Co, are from rougher runs with fewer k-points, on the structure relaxed from parallel spins. With the full k-points, and relaxed only where that promised a gain, this state lies 0.4 meV per Co below parallel spins. Relaxing this order promised next to no gain, so its structure is the one to which the parallel start relaxed. The gap depends on the order: in r²SCAN+U+rVV10 and on the same k-points, another state, with a net moment of 3.0 μB per formula unit, has a gap that is 0.07 eV narrower. In the rougher runs, an opposed order at −0.4 meV per Co has a gap in r²SCAN+U+rVV10 that is 0.13 eV wider than parallel spins'. The list leaves out further states, from −0.3 up.", "The electrons with a U may settle in several states, and this is the lowest that a search found in this cell."]}}